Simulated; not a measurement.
{"formula": "SeS2", "space_group": "P1", "property": "band gap", "method": {"name": "HSE06, without phonons or spin–orbit coupling, but for the values that name the coupling", "program": "dft", "known_error": "In our tests on 150 semiconductors to which it gave 1 to 4 eV, HSE06 missed the measured gap by 0.3 eV on average, and was up to about 1 eV too narrow in ionic ones."}, "notes": ["Coordinates of k are in the reciprocal axes of the conventional cell."], "values": {"band_gap_eV": 2.44, "gap_type": "indirect", "valence_top_at": "zone-boundary point k = (0.5, 0.5, 0)", "conduction_bottom_at": "zone-boundary point k = (0, 0.5, 0.5)", "least_direct_gap_eV": 3.02, "least_direct_gap_at": "zone-boundary point k = (0, 0.5, 0.5)", "band_gap_with_spin_orbit_eV": 2.41}, "structure": {"cell": {"a": 4.532, "b": 6.285, "c": 6.257, "alpha": 78.89, "beta": 88.56, "gamma": 69.65}, "sites": [["Se", "1a", 0, 0, 0], ["Se", "1a", 0.0176, 0.0066, 0.3744], ["S", "1a", 0.1636, 0.3077, 0.3815], ["S", "1a", 0.5703, 0.2996, 0.8747], ["S", "1a", 0.7155, 0.5695, 0.7451], ["S", "1a", 0.752, 0.5701, 0.4123]], "relaxed_in": "r²SCAN+rVV10", "starting_structure": "a calculated one from the Alexandria database"}, "ground_state": {"method": "r²SCAN+rVV10", "program": "dft", "energy_above_hull_meV_per_atom": 45, "band_gap_eV": 1.73, "magnetic_order": "none"}, "notes_on_the_results": {"notes": ["The gap with spin–orbit coupling is HSE06's, less the 0.03 eV that the coupling takes from the gap in r²SCAN on this structure."]}, "run_times": {"this_property": ["HSE06 single point with band energies (6 atoms, 60 k-points, bands at 7 k-points): 17 s on 16 vCPUs (AMD EPYC).", "r²SCAN single point, 2 runs (6 atoms): 8 s (60 k-points) and 18 s (240 k-points) on 4 vCPUs (AMD EPYC).", "r²SCAN single point with band energies (6 atoms, 60 k-points, bands at 214 k-points): 9 s on 16 vCPUs (AMD EPYC).", "r²SCAN single point with band energies, 2 runs (6 atoms, 60 k-points): 6 s (bands at 15 k-points) and 12 s (bands at 75 k-points) on 4 vCPUs (AMD EPYC).", "r²SCAN+SOC single point with band energies (6 atoms, 60 k-points, with a search for the band edges over many further k-points): 16 s on 16 vCPUs (AMD EPYC).", "Together these used 14 vCPU-minutes.", "Of these, the runs added for a study of the band edges with spin–orbit coupling (methods run: r²SCAN, r²SCAN+SOC) used 9.6 vCPU-minutes.", "A calculation may also rest on runs that weren't added for it."]}}